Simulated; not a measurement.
{"formula": "Sr3Ca4Au4", "space_group": "Immm", "property": "Bader charges", "method": {"name": "r²SCAN, with Bader's analysis of the density", "program": "our DFT code", "known_error": "In our tests on over 100 crystals, our DFT code's and VASP's mean charges of an element differed by 0.01 e in the median, and by about 0.3 e at most, in perchlorates, where our DFT code's match a calculation with all the electrons."}, "notes": ["Sites are numbered by element in the order of the structure's list, and are given only where an element's atoms differ by 0.05 e or more.", "A Bader charge is not an oxidation state: in a salt it's usually smaller, and in an alloy it also counts how the atoms share the space.", "Our own script averages the atoms' charges, and gives any maximum of the density on a bond between two like atoms of a non-metal or metalloid to those atoms.", "Electrons between the atoms, as in an electride, count as an atom's unless the density has a maximum there.", "The values leave out spin–orbit coupling."], "values": {"mean_charges_e": {"Sr": 1.3, "Ca": 1.23, "Au": -2.21}, "charges_of_unlike_sites_e": {"Au1": -1.88, "Au2": -2.53}, "mean_basin_volumes_Å3": {"Sr": 22.7, "Ca": 17.7, "Au": 50.0}}, "structure": {"cell": {"a": 4.289, "b": 9.256, "c": 17.076}, "sites": [["Sr", "2a", 0, 0, 0], ["Sr", "4j", 0.5, 0, 0.3965], ["Ca", "8l", 0, 0.3106, 0.3286], ["Au", "4h", 0, 0.2139, 0.5], ["Au", "4i", 0, 0, 0.2465]], "relaxed_in": "r²SCAN", "starting_structure": "a calculated one from the Alexandria database"}, "ground_state": {"method": "r²SCAN", "program": "our DFT code", "energy_above_hull_meV_per_atom": 34, "magnetic_order": "none"}, "repeats": [{"of": "Bader's analysis", "report": ["The program critic2 divided VASP's r²SCAN density of our DFT code's structure among the atoms by Bader's method.", "Bader charges, in e, as each element's mean: Sr +1.30, Ca +1.21 and Au −2.18.", "Where an element's atoms differ, their charges by site are: Au1 −1.86 and Au2 −2.50."]}], "run_times": {"this_property": ["Our DFT code, r²SCAN single point with Bader charges (11 atoms, 288 k-points): 13 s on 16 vCPUs (AMD EPYC)."]}}